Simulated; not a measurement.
{"formula": "BaSr(SO4)2", "space_group": "P-3m1", "property": "infrared spectrum", "method": {"name": "r²SCAN, from the harmonic vibrations at Γ and the Born charges", "program": "dft", "known_error": "In our tests of r²SCAN on 200 measured infrared and Raman lines of 41 crystals, half of the frequencies were within 1.6% and nine in ten within 7%, soft ones worst, but no intensity was compared with a measurement."}, "notes": ["By symmetry, the optical modes are 4A1g + 5Eg, seen in Raman spectra alone; 5A2u + 6Eu, seen in infrared spectra alone; and A1u + A2g, seen in neither.", "Only a few kinds of bond are examined in naming a mode's motion, so it may also stretch others.", "The lines are at their harmonic, transverse frequencies, and a negative one is imaginary. Stability away from Γ wasn't calculated. Intensities are areas, averaged over directions and for a mole of the formula as it's written. A relative one has the largest as 100, and is null where symmetry forbids the line. Brackets give the direction of the field that is absorbed. Only the main shares of the kinetic energy are given.", "The remaining notes are on the crystal's structure and ground state.", "The gap in r²SCAN is typically 20 to 30% too narrow, by our tests."], "caution": "Some of these results are doubtful; see the notes after them.", "values": {"infrared_active_lines": 11, "strongest_line_cm-1": 1095, "its_intensity_km_per_mol": 4280, "total_intensity_km_per_mol": 6955, "highest_polar_longitudinal_frequency_cm-1": 1198, "lines": [{"frequency_cm-1": -30, "symmetry": "A2g", "relative_intensity": null, "raman_active": false, "kinetic_energy": "O 100%", "motion": "turns SO₄ groups"}, {"frequency_cm-1": -20, "symmetry": "A1u", "relative_intensity": null, "raman_active": false, "kinetic_energy": "O 100%", "motion": "turns SO₄ groups"}, {"frequency_cm-1": 29, "symmetry": "Eu (⊥ c)", "relative_intensity": 0, "raman_active": false, "kinetic_energy": "Ba 40%, O 38%, Sr 20%"}, {"frequency_cm-1": 104, "symmetry": "Eg", "relative_intensity": null, "raman_active": true, "kinetic_energy": "O 81%, S 19%", "motion": "shifts SO₄ groups"}, {"frequency_cm-1": 115, "symmetry": "Eu (⊥ c)", "relative_intensity": 3, "raman_active": false, "kinetic_energy": "O 69%, Ba 27%", "motion": "turns SO₄ groups"}, {"frequency_cm-1": 150, "symmetry": "A2u (∥ c)", "relative_intensity": 2, "raman_active": false, "kinetic_energy": "Ba 64%, O 21%"}, {"frequency_cm-1": 154, "symmetry": "Eu (⊥ c)", "relative_intensity": 11, "raman_active": false, "kinetic_energy": "Sr 58%, O 33%"}, {"frequency_cm-1": 163, "symmetry": "Eg", "relative_intensity": null, "raman_active": true, "kinetic_energy": "O 88%", "motion": "turns SO₄ groups"}, {"frequency_cm-1": 180, "symmetry": "A1g", "relative_intensity": null, "raman_active": true, "kinetic_energy": "O 62%, S 38%", "motion": "shifts SO₄ groups"}, {"frequency_cm-1": 216, "symmetry": "A2u (∥ c)", "relative_intensity": 5, "raman_active": false, "kinetic_energy": "Sr 77%"}, {"frequency_cm-1": 435, "symmetry": "Eu (⊥ c)", "relative_intensity": 0, "raman_active": false, "kinetic_energy": "O 100%", "motion": "bends SO₄ groups"}, {"frequency_cm-1": 442, "symmetry": "Eg", "relative_intensity": null, "raman_active": true, "kinetic_energy": "O 100%", "motion": "bends SO₄ groups"}, {"frequency_cm-1": 606, "symmetry": "A2u (∥ c)", "relative_intensity": 5, "raman_active": false, "kinetic_energy": "O 78%, S 22%", "motion": "bends SO₄ groups"}, {"frequency_cm-1": 613, "symmetry": "Eu (⊥ c)", "relative_intensity": 5, "raman_active": false, "kinetic_energy": "O 73%, S 27%", "motion": "bends SO₄ groups"}, {"frequency_cm-1": 615, "symmetry": "Eg", "relative_intensity": null, "raman_active": true, "kinetic_energy": "O 74%, S 26%", "motion": "bends SO₄ groups"}, {"frequency_cm-1": 626, "symmetry": "A1g", "relative_intensity": null, "raman_active": true, "kinetic_energy": "O 83%, S 17%", "motion": "bends SO₄ groups"}, {"frequency_cm-1": 1012, "symmetry": "A2u (∥ c)", "relative_intensity": 0, "raman_active": false, "kinetic_energy": "O 100%", "motion": "stretches S–O symmetrically"}, {"frequency_cm-1": 1013, "symmetry": "A1g", "relative_intensity": null, "raman_active": true, "kinetic_energy": "O 100%", "motion": "stretches S–O symmetrically"}, {"frequency_cm-1": 1095, "symmetry": "Eu (⊥ c)", "relative_intensity": 100, "raman_active": false, "kinetic_energy": "O 56%, S 44%", "motion": "stretches S–O antisymmetrically"}, {"frequency_cm-1": 1100, "symmetry": "Eg", "relative_intensity": null, "raman_active": true, "kinetic_energy": "O 57%, S 43%", "motion": "stretches S–O antisymmetrically"}, {"frequency_cm-1": 1139, "symmetry": "A2u (∥ c)", "relative_intensity": 29, "raman_active": false, "kinetic_energy": "O 56%, S 44%", "motion": "stretches S–O antisymmetrically"}, {"frequency_cm-1": 1189, "symmetry": "A1g", "relative_intensity": null, "raman_active": true, "kinetic_energy": "O 55%, S 45%", "motion": "stretches S–O antisymmetrically"}]}, "structure": {"cell": {"a": 5.41, "c": 8.032}, "sites": [["Ba", "1a", 0, 0, 0], ["Sr", "1b", 0, 0, 0.5], ["S", "2d", "1/3", "2/3", 0.2185], ["O", "2d", "1/3", "2/3", 0.035], ["O", "6i", 0.1845, 0.8155, 0.2806]], "relaxed_in": "r²SCAN", "starting_structure": "a calculated one from the Alexandria database"}, "ground_state": {"method": "r²SCAN", "program": "dft", "energy_above_hull_meV_per_atom": 62, "magnetic_order": "none"}, "notes_on_the_results": {"notes": ["The Born charges, as means over directions and each element's atoms, are 2.59 for Ba, 2.71 for Sr, 3.53 for S and −1.55 for O. A line's dipole needn't follow from the mean Born charges, since their principal values run from −2.73 to −0.89 for O.", "The polar mode at 29 cm⁻¹ is so soft that a small error in the forces would move it far.", "The lowest vibration at Γ, at 30i cm⁻¹, is too near zero to tell whether the crystal would distort."]}, "run_times": {"this_property": ["r²SCAN DFPT Γ-point phonons, permittivity and Born charges with their ground state (12 atoms, 75 k-points, further k-points of its own for the field's response): 32 s on 16 vCPUs (Intel Xeon)."]}}